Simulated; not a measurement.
{"formula": "MgZn7O8", "space_group": "Cm", "property": "relaxed structure and formation energy", "method": {"name": "r²SCAN", "program": "dft", "known_error": "On oxides and halides in our tests, it missed measured formation enthalpies by 0.07 eV per atom and volumes by 1% on average. Its competing phases and elements may have used one too. Put on one zero, their energies agreed within 0.13 meV per atom in nine of ten, but about one magnetic run in fifty ended in another state."}, "notes": ["A learned potential took the relaxation's first steps, and DFT finished it. No distortion of lower symmetry was looked for, except any that an order of spins or orbitals brings, so the crystal may be unstable against one.", "The hull is built from a list of measured and predicted phases of these elements, in the same method. Most of those were relaxed by a learned potential and then loosely by DFT, which in a few left the potential's cell as it was.", "A label such as Zn1 counts that element's sites, in the structure's order.", "The formation energy is relative to hcp Mg, hcp Zn and O₂ molecules.", "The gap of an oxide of Zn, Cd, In or tetravalent Sn in r²SCAN is often half the real one."], "caution": "Some of these results are doubtful; see the notes after them.", "values": {"formation_energy_eV_per_atom": -1.791, "energy_above_hull_meV_per_atom": 12, "cohesive_energy_eV_per_atom": 3.96, "band_gap_eV": 1.54, "density_g_per_cm3": 5.36, "volume_Å3_per_atom": 11.81, "magnetic_order": "none", "dimensions_of_bonding": 3, "is_polar": true, "nearest_neighbours_Å": {"Mg–O": 1.96, "Zn–O": 1.97}, "neighbours": {"Mg": "4 O (3 at 1.96 and 1 at 1.97 Å) [MgO₄ tetrahedron]", "Zn1, Zn2, Zn3, Zn4 and Zn5": "4 O at 1.97 to 1.99 Å [ZnO₄ tetrahedron]", "O1, O4 and O5": "1 Mg at 1.96 to 1.97 Å and 3 Zn at 1.97 to 1.98 Å", "O2, O3 and O6": "4 Zn at 1.97 to 1.99 Å"}, "shortest_distances_of_other_pairs_Å": {"Zn–Zn": 3.19, "Mg–Zn": 3.2}, "lowest_mixture_of_other_formulas": [{"formula": "ZnO", "space_group": "P6_3mc", "share_of_atoms": 0.875, "formation_energy_eV_per_atom": -1.636, "structure_is_from": "the Materials Project"}, {"formula": "MgO", "space_group": "Fm-3m", "share_of_atoms": 0.125, "formation_energy_eV_per_atom": -2.973, "structure_is_from": "the Materials Project"}], "energy_above_that_mixture_meV_per_atom": 12}, "structure": {"cell": {"a": 10.398, "b": 6.478, "c": 7.649, "beta": 132.82}, "sites": [["Mg", "2a", 0, 0, 0], ["Zn", "2a", 0.0854, 0, 0.6678], ["Zn", "2a", 0.5023, 0, 0.0019], ["Zn", "2a", 0.5832, 0, 0.6656], ["Zn", "4b", 0.2499, 0.2514, 0.4994], ["Zn", "4b", 0.3349, 0.2482, 0.167], ["O", "2a", 0.1894, 0, 0.9999], ["O", "2a", 0.2754, 0, 0.6672], ["O", "2a", 0.6926, 0, 0.0006], ["O", "2a", 0.775, 0, 0.6682], ["O", "4b", 0.0245, 0.2493, 0.166], ["O", "4b", 0.441, 0.2505, 0.5001]], "relaxed_in": "r²SCAN", "before_relaxation": {"source": "an ordered model of a disordered alloy, made by putting other elements into a structure from the Materials Project or the Crystallography Open Database and relaxing it with the learned potential PET-OMat", "space_group": "Cm", "cell": {"a": 10.561, "b": 6.582, "c": 7.771, "beta": 132.81}, "sites": [["Mg", "2a", 0, 0, 0], ["Zn", "2a", 0.0853, 0, 0.6678], ["Zn", "2a", 0.5027, 0, 0.0019], ["Zn", "2a", 0.5834, 0, 0.6652], ["Zn", "4b", 0.2496, 0.2515, 0.499], ["Zn", "4b", 0.3349, 0.2479, 0.1666], ["O", "2a", 0.1888, 0, 0.9998], ["O", "2a", 0.2755, 0, 0.6674], ["O", "2a", 0.6928, 0, 0.0004], ["O", "2a", 0.7759, 0, 0.6691], ["O", "4b", 0.0244, 0.2487, 0.1652], ["O", "4b", 0.4408, 0.2504, 0.4997]]}}, "notes_on_the_results": {"notes": ["Through its 4 O, Mg shares corners with 12 Zn. Through their 4 O, Zn1 and Zn3 each share corners with 1 Mg and 11 Zn (Zn–O–Zn 108 to 111°). Through their 4 O, Zn2, Zn4 and Zn5 each share corners with 2 Mg and 10 Zn (Zn–O–Zn 108 to 111°).", "Another structure of this formula, one from the Materials Project in space group P3m1, is level with the crystal, and has nearly the same volume.", "No moments survive from a start with parallel spins.", "Whether the band gap is direct is left open, since the calculated cell is nearly 4 copies of a smaller one, whose bands it folds together."]}, "run_times": {"relaxation_and_ground_state": ["The learned potential PET-MAD, first guess at the structure, which DFT may not use (16 atoms): 11 s on 4 vCPUs (AMD EPYC).", "r²SCAN single point, 2 runs (16 atoms): 33 s (192 k-points) and 72 s (45 k-points, spin-polarised) on 4 vCPUs.", "r²SCAN relaxation (16 atoms, 45 k-points, 4 steps): 19 s on 4 vCPUs (Intel Xeon 6975P-C).", "r²SCAN single point with band energies, 2 runs (16 atoms, 45 k-points): 11 s (bands at 5 k-points) and 21 s (bands at 78 k-points) on 4 vCPUs.", "Together these used 11 vCPU-minutes."]}}